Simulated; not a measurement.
{"formula": "LiAg2F4", "space_group": "Fddd", "property": "magnetic ground state among collinear orders", "method": {"name": "r²SCAN", "program": "dft", "known_error": "On oxides and halides that come out as metals without a U in our tests, it told rightly whether a magnet has a net moment or is an antiferromagnet in 25 of 44, and gave moments to 32 of 38 that have no magnetic order. Its competing phases and elements may have used any of our builds. Put on one zero, their energies agreed within 0.13 meV per atom in nine of ten, but about one magnetic run in fifty ended in another state."}, "notes": ["The moments are spins alone, and a site's is that within a sphere whose radius is about 0.4 of its atom's shortest bond.", "Without a U, r²SCAN can turn an insulating oxide or halide with moments into a metal.", "r²SCAN can give a metal moments that are too large, or that the real one lacks, and can choose the wrong order."], "caution": "Some of these results are doubtful; see the notes after them.", "values": {"magnetic_order": "ferromagnetic", "kind_of_order_is_decided_in_this_method": false, "net_moment_μB_per_formula_unit": 1.0, "magnetisation_T": 0.12, "site_moments_μB": {"Ag": 0.31, "F": 0.09}, "spin_polarisation_at_fermi_level_percent": -100, "whole_band_gap_of_the_insulating_spin_eV": 2.75, "list_of_orders": [{"order": "parallel spins", "energy_meV_per_magnetic_atom": 0}, {"order": "spins opposed in half of the Ag–Ag pairs at 3.08 Å, none at 3.49 Å and half at 3.60 Å", "energy_meV_per_magnetic_atom": 2.3}, {"order": "spins opposed in all of the Ag–Ag pairs at 3.08 Å, none at 3.49 Å and all at 3.60 Å", "energy_meV_per_magnetic_atom": 3.4}, {"order": "spins opposed in all of the Ag–Ag pairs at 3.08 Å, half at 3.49 Å and all at 3.60 Å", "energy_meV_per_magnetic_atom": 7.4}]}, "structure": {"origin_choice": 2, "cell": {"a": 6.186, "b": 9.836, "c": 12.27}, "sites": [["Li", "8a", 0.125, 0.125, 0.125], ["Ag", "16f", 0.125, 0.4684, 0.125], ["F", "32h", 0.0476, 0.2597, 0.4528]], "relaxed_in": "r²SCAN", "starting_structure": "a calculated one from the Materials Project"}, "ground_state": {"method": "r²SCAN", "program": "dft", "energy_above_hull_meV_per_atom": 42}, "notes_on_the_results": {"notes": ["By their coarse meshes of k-points, the list's energies can be several meV off.", "The polarisation is averaged over about 0.1 eV, and is negative since it favours the minority spin.", "The magnetic order is undecided, since the lowest states are too close to rank with confidence. One of them has opposed spins and no net moment, and the values are for another.", "No state is clearly lower than this one, of those found from 12 collinear starts. The list's distances and energies, per Ag, are from rougher runs with fewer k-points, on the structure relaxed from parallel spins. With the two compared states relaxed and with the full k-points, the best other state (spins opposed in all of the pairs at 3.08 Å, half at 3.49 Å and all at 3.60 Å) lies 0.3 meV per Ag lower. That is so slight that parallel spins are shown by convention. The gap depends on the order: in r²SCAN and on the same k-points, another state, with opposed spins and no net moment, has a gap of 0.32 eV. The list leaves out further states, from +7.4 up.", "It is a half-metal, with its gap in the majority spin."]}}